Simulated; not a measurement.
{"formula": "BiZnO3", "space_group": "P-1", "property": "refractive index and optical absorption", "method": {"name": "r²SCAN by independent particles, moved to HSE06's gap, without excitons, local fields, phonons or spin–orbit coupling", "program": "dft", "known_error": "In our tests on 54 crystals with direct gaps over 1.2 eV, it missed the refractive index measured below the gap by 3% on average, while Abbe numbers were about a quarter too high, and absorption near the edge was often only half the measured."}, "notes": ["If p, d or f levels of Bi form a band edge, spin–orbit coupling mixes them, which can brighten a weak or forbidden transition, though not one that parity forbids.", "The onsets share the error of HSE06's gap. In our tests on 31 oxides and halides of Zn, Cd, Ga, In, Ge, Sn or Sb, HSE06's gap was nearly always narrower than the measured one, by 0.55 eV on average.", "Coordinates of k are in the reciprocal axes of the conventional cell.", "The remaining notes are on the crystal's structure and ground state.", "The gap of an oxide of Zn, Cd, In or tetravalent Sn in r²SCAN is often half the real one."], "values": {"refractive_index_at_long_wavelengths": 2.43, "electronic_permittivity": 5.89, "refractive_index_at_589_nm": 2.79, "refractive_index_at_589_nm_by_polarisation": {"at 18° from c": 2.6, "at 31° from b": 2.81, "at 23° from a": 2.94}, "birefringence_at_long_wavelengths": 0.16, "birefringence_at_589_nm": 0.342, "abbe_number": null, "onset_of_direct_absorption_at_1_per_μm_eV": 2.31, "onset_above_band_gap_eV": 0.16, "onset_of_direct_absorption_at_10_per_μm_eV": 2.37, "direct_absorption_at_589_nm_per_μm": 0, "efficiency_of_an_ideal_solar_cell_0.5_μm_thick_by_direct_absorption_percent": 14.8}, "structure": {"cell": {"a": 5.495, "b": 5.685, "c": 7.997, "alpha": 91.88, "beta": 90.45, "gamma": 93.77}, "sites": [["Bi", "2i", 0.0096, 0.4442, 0.2133], ["Bi", "2i", 0.4919, 0.9465, 0.2765], ["Zn", "1a", 0, 0, 0], ["Zn", "1b", 0, 0, 0.5], ["Zn", "1e", 0.5, 0.5, 0], ["Zn", "1h", 0.5, 0.5, 0.5], ["O", "2i", 0.1114, 0.9082, 0.7275], ["O", "2i", 0.1657, 0.6957, 0.0391], ["O", "2i", 0.1938, 0.6559, 0.3975], ["O", "2i", 0.2814, 0.2384, 0.0989], ["O", "2i", 0.3395, 0.4503, 0.7558], ["O", "2i", 0.3434, 0.1665, 0.4741]], "relaxed_in": "r²SCAN", "starting_structure": "a calculated one from the Alexandria database"}, "ground_state": {"method": "r²SCAN", "program": "dft", "energy_above_hull_meV_per_atom": 70, "magnetic_order": "none"}, "notes_on_the_results": {"notes": ["Every transition is moved up by 0.84 eV, which makes the least direct gap 2.31 eV, as in HSE06. The band gap in HSE06 is 2.16 eV, and without phonons nothing is absorbed between the two.", "The transition across r²SCAN's least direct gap, at a point near k = (0.17, 0.1, −0.27), is weak: its Kane energy 2|p|²/m is 0.10 eV, as a mean over polarisations. No transition at that point up to 3.0 eV higher has a mean Kane energy of 1 eV. But absorption is strong just above that gap, so the transition across the least direct gap doesn't describe the edge.", "The polarisations' onsets lie close together: their spread, from where one reaches 1 per μm to where all do, is 0.04 eV.", "Up to 9 eV, the mean ε₂, smoothed by 0.1 eV, has peaks of 5.0 at 2.7 eV and 6.2 at 6.6 eV.", "The mean index rises by 0.2847 from 656 to 486 nm, for an Abbe number of 6.3, which doesn't count, since the crystal absorbs at or near those wavelengths.", "Sunlight (AM1.5G) offers 11.4 mA/cm² above the band gap of 2.16 eV, of which a film 500 nm thick on a mirror, with no reflection at its front, absorbs 8.7 by direct transitions. With only the radiative loss of a perfect absorber with that gap, a film's efficiency would be 14.8%."]}, "run_times": {"this_property": ["HSE06 single point with band energies (20 atoms, 60 k-points, bands at 11 k-points): 66 s on 16 vCPUs (AMD EPYC).", "r²SCAN single point with independent-particle optics, 2 runs (20 atoms, 64 k-points): 12 s (1 k-point for the optics, 26 empty bands) and 3.7 min (56 empty bands, k·p interpolation between the k-points) on 16 vCPUs (AMD EPYC).", "Together these used 80 vCPU-minutes."]}}